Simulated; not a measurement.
{"formula": "W2TeSe3", "space_group": "Pm", "property": "band gap", "method": {"name": "HSE06, without phonons or spin–orbit coupling, but for the values that name the coupling", "program": "dft", "known_error": "In our tests on 27 semiconductors to which it gave under 1 eV, HSE06 missed the measured gap by 0.2 eV on average."}, "notes": ["HSE06's band edges were sought on its k-mesh, at points where the ground state's bands lie at or near their edges, and where its own levels pointed to a narrower gap. So a place that symmetry doesn't fix is usually taken from those bands, and is only rough.", "The change that spin–orbit coupling makes to the gap is from HSE06 made self-consistent with it.", "In our tests on 16 gaps under 4 eV, HSE06 with the coupling was 0.2 eV narrower than measured on average, and it can be 1 eV narrower in an ionic crystal.", "Coordinates of k are in the reciprocal axes of the conventional cell."], "caution": "Some of these results are doubtful; see the notes after them.", "values": {"band_gap_eV": 0.09, "gap_type": "indirect", "valence_top_at": "near k = (0, 0.08, 0)", "conduction_bottom_at": "near k = (0, 0.16, 0.49)", "least_direct_gap_eV": 0.32, "least_direct_gap_at": "near k = (0, 0.14, 0.5)", "band_gap_with_spin_orbit_eV": 0.0}, "structure": {"cell": {"a": 6.071, "b": 3.33, "c": 6.783, "beta": 89.83}, "sites": [["W", "1a", 0, 0, 0], ["W", "1b", 0.3658, 0.5, 0.0262], ["Te", "1a", 0.6142, 0, 0.773], ["Se", "1a", 0.269, 0, 0.288], ["Se", "1b", 0.1018, 0.5, 0.7392], ["Se", "1b", 0.7603, 0.5, 0.2063]], "relaxed_in": "r²SCAN+rVV10", "starting_structure": "a calculated one from the Open Quantum Materials Database"}, "ground_state": {"method": "r²SCAN+rVV10", "program": "dft", "energy_above_hull_meV_per_atom": 61, "band_gap_eV": 0.0, "band_gap_with_spin_orbit_eV": 0.0, "magnetic_order": "none"}, "notes_on_the_results": {"notes": ["With the coupling, any gap is under 0.05 eV.", "The remaining notes are on the crystal's structure and ground state.", "Another structure of this formula, one from the Materials Project in space group P3m1, lies 29 meV per atom below the crystal.", "The ground state's bands, in r²SCAN+rVV10, touch or overlap only slightly, and that functional can close a real gap."]}, "run_times": {"this_property": ["HSE06 single point with band energies, 4 runs (6 atoms, 96 k-points): from 24 s (bands at 4 k-points) to 31 s (bands at 15 k-points) on 16 vCPUs (AMD EPYC), summing to 1.9 min.", "HSE06 single point (6 atoms, 96 k-points): 18 s on 16 vCPUs (AMD EPYC).", "HSE06+SOC single point with band energies (6 atoms, 96 k-points, bands at 4 k-points): 4.1 min on 16 vCPUs (AMD EPYC).", "Together these used 1.7 vCPU-hours."]}}